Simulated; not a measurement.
{"formula": "Zr4Mo2C3P3", "space_group": "C2/c", "property": "Bader charges", "method": {"name": "r²SCAN, with Bader's analysis of the density", "program": "our DFT code", "known_error": "In our tests on over 100 crystals, our DFT code's and VASP's mean charges of an element differed by 0.01 e in the median, and by about 0.3 e at most, in perchlorates, where our DFT code's match a calculation with all the electrons."}, "notes": ["A Bader charge is not an oxidation state: in a salt it's usually smaller, and in an alloy it also counts how the atoms share the space.", "Our own script averages the atoms' charges, and gives any maximum of the density on a bond between two like atoms of a non-metal or metalloid to those atoms.", "Electrons between the atoms, as in an electride, count as an atom's unless the density has a maximum there."], "structure": {"cell": {"a": 10.049, "b": 5.82, "c": 12.371, "beta": 105.54}, "sites": [["Zr", "8f", 0.1191, 0.0802, 0.1068], ["Zr", "8f", 0.2131, 0.0849, 0.3932], ["Mo", "8f", 0.0588, 0.4134, 0.9125], ["C", "4c", 0.25, 0.25, 0], ["C", "8f", 0.0826, 0.2516, 0.5001], ["P", "4e", 0, 0.8821, 0.25], ["P", "8f", 0.1514, 0.4322, 0.2511]], "relaxed_in": "r²SCAN", "starting_structure": "a calculated one from the Open Quantum Materials Database"}, "values": {"mean_charges_e": {"Zr": 1.83, "Mo": 1.12, "C": -1.87, "P": -1.32}, "mean_basin_volumes_Å3": {"Zr": 12.2, "Mo": 13.4, "C": 12.9, "P": 20.1}}, "ground_state": {"method": "r²SCAN", "program": "our DFT code", "energy_above_hull_meV_per_atom": 54, "magnetic_order": "none"}, "run_times": {"this_property": ["Our DFT code, r²SCAN single point with Bader charges (24 atoms, 288 k-points): 31 s on 16 vCPUs (AMD EPYC)."]}}